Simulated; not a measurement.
{"formula": "C3H3O3N2Br", "space_group": "P2_1/m", "property": "electric field gradients and quadrupole couplings", "method": {"name": "r²SCAN+rVV10", "program": "dft", "known_error": "In our tests on 74 crystals, 83 quadrupole couplings of various elements lay typically 10% from the measured ones, and within 25% four times in five, though small ones can be far off."}, "notes": ["The gradients are for atoms at rest. Vzz is the tensor's principal value of largest size. A coupling is the size of eQVzz/h, for the isotope's tabulated quadrupole moment Q (Stone, IAEA, INDC(NDS)-0833, 2021). A site's number counts its element's sites in the structure's order.", "Our tests had no ²H, and no ¹⁴N in a molecule. Where water or a CH₃, NH₃ or NH₄ group turns, a measured coupling is an average, and can be far smaller.", "The remaining notes are on the crystal's structure and ground state.", "In a crystal of molecules, the gap in r²SCAN+rVV10 was typically 35 to 45% narrower than by G₀W₀ in our tests."], "caution": "Some of these results are doubtful; see the notes after them.", "structure": {"cell": {"a": 6.731, "b": 6.112, "c": 6.959, "beta": 106.7}, "sites": [["C", "2e", 0.0471, 0.25, 0.2123], ["C", "2e", 0.5998, 0.25, 0.7608], ["C", "2e", 0.7365, 0.25, 0.9587], ["H", "2e", 0.2109, 0.25, 0.2223], ["H", "4f", 0.0056, 0.1034, 0.2814], ["O", "2e", 0.2348, 0.25, 0.6601], ["O", "2e", 0.4271, 0.25, 0.9903], ["O", "2e", 0.9394, 0.25, 0.9994], ["N", "2e", 0.4079, 0.25, 0.7764], ["N", "2e", 0.6354, 0.25, 0.0938], ["Br", "2e", 0.6554, 0.25, 0.5166]], "relaxed_in": "r²SCAN+rVV10", "starting_structure": "a measured one from the Crystallography Open Database"}, "values": {"sites": {"C1": {"Vzz_1e21_V_per_m2": 5.52, "asymmetry": 0.02}, "C2": {"Vzz_1e21_V_per_m2": 2.58, "asymmetry": 0.65}, "C3": {"Vzz_1e21_V_per_m2": -1.38, "asymmetry": 0.24}, "H1": {"Vzz_1e21_V_per_m2": 2.81, "asymmetry": 0.08, "isotope": "2H", "quadrupole_coupling_size_MHz": 0.194, "highest_NQR_line_MHz": 0.15}, "H2": {"Vzz_1e21_V_per_m2": 2.68, "asymmetry": 0.09, "isotope": "2H", "quadrupole_coupling_size_MHz": 0.185, "highest_NQR_line_MHz": 0.143}, "O1": {"Vzz_1e21_V_per_m2": 21.0, "asymmetry": 0.39, "isotope": "17O", "quadrupole_coupling_size_MHz": 13.0, "highest_NQR_line_MHz": 3.79}, "O2": {"Vzz_1e21_V_per_m2": -20.7, "asymmetry": 1.0, "isotope": "17O", "quadrupole_coupling_size_MHz": 12.8, "highest_NQR_line_MHz": 3.39}, "O3": {"Vzz_1e21_V_per_m2": 16.6, "asymmetry": 0.7, "isotope": "17O", "quadrupole_coupling_size_MHz": 10.3, "highest_NQR_line_MHz": 2.87}, "N1": {"Vzz_1e21_V_per_m2": 5.76, "asymmetry": 0.81, "isotope": "14N", "quadrupole_coupling_size_MHz": 2.85, "highest_NQR_line_MHz": 2.71}, "N2": {"Vzz_1e21_V_per_m2": 11.7, "asymmetry": 0.27, "isotope": "14N", "quadrupole_coupling_size_MHz": 5.79, "highest_NQR_line_MHz": 4.74}, "Br": {"Vzz_1e21_V_per_m2": 90.5, "asymmetry": 0.05, "Vzz_axis": "towards a neighbouring C", "isotope": "79Br", "quadrupole_coupling_size_MHz": 675, "highest_NQR_line_MHz": 338}}}, "ground_state": {"method": "r²SCAN+rVV10", "program": "dft", "energy_above_hull_meV_per_atom": 672, "magnetic_order": "none"}, "notes_on_the_results": {"notes": ["By Löwdin's projections, Br's p orbital along the axis of Vzz holds 1.08 electrons, and the two across it 1.92 each on average. These counts move charge from anions to cations, so they compare only between sites with like neighbours, and to about 0.03 electron. In our tests such counts followed large changes of a gradient, but not always those of about 10%.", "Where the asymmetry is near 1, Vzz's sign and axis say little.", "The remaining notes are on the crystal's structure and ground state.", "Its volume ends 5% smaller than in the measured structure from which it began. The calculation leaves out thermal and zero-point expansion.", "The crystal's relaxation began in space group P2_1 with 24 atoms in the primitive cell, and ended within 0.03 Å of the higher symmetry of space group P2_1/m."]}, "run_times": {"this_property": ["r²SCAN+rVV10 single point with electric field gradients (24 atoms, 150 k-points): 13 s on 16 vCPUs (AMD EPYC).", "r²SCAN+rVV10 single point (24 atoms, 150 k-points): 13 s on 16 vCPUs (AMD EPYC).", "Together these used 6.9 vCPU-minutes."]}}